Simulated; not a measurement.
{"formula": "AcFeN2", "space_group": "P3_121", "property": "orbital make-up of the electronic states", "method": {"name": "r²SCAN, with Löwdin's projections of the states", "program": "our DFT code", "known_error": "In our tests on 61 crystals, our DFT code and VASP agreed within 0.05 eV on a centre and 1 point on a share nine times in ten, but another choice of orbitals often changes a share by 10 to 60% of itself, and typically moves a centre by 0.1 eV, or by 0.3 for an early metal's d and 0.7 for a metal's p."}, "notes": ["Our DFT code projects the states on free atoms' orbitals, made orthogonal by Löwdin's method, and our own script averages over energy, so counts and shares are approximate.", "A shell's centre is the mean energy of the middle 80% of its filled states, over all its element's atoms, and its marks are the means around their 10% and 90% points. Its count includes its share of the bonds, so a formally empty shell has one too.", "What a shell has below the lowest energy that is counted, as in the 2s bands of N, O and F, is left out, so its count can be short.", "Energies are from the valence-band top, and states are counted down to −12 eV. A shell may have gaps between its marks, so its centre is a mean and needn't be a level. Weight in a distant band can pull a mark far out, and the centre too.", "The shares of the highest filled and the lowest empty state are means over any states that are degenerate with them. Those within 0.3 eV can differ, since a flatter band nearby can outweigh that state.", "The rest of the states lies in shells that aren't named, such as most elements' outer s, or in no orbital, as between the atoms. Most metals' empty p shells aren't projected on, so their neighbours' counts and shares take in part of that weight.", "The d shell of Ac is wide enough to take in part of the neighbours' states, so its weight in the filled states can be too high.", "The f shell of Ac is empty in the free atom, so its count is mixed in from other states, and its weight in the filled states depends much on the projection.", "r²SCAN puts the empty f levels of Ac too low, so their share of the lowest empty states can be too high.", "The values leave out spin–orbit coupling.", "The remaining notes are on the crystal's structure and ground state.", "r²SCAN can choose the wrong magnetic order, or give one to a crystal that really has none."], "caution": "The crystal's structure or ground state is in some doubt; see the notes after the results.", "structure": {"cell": {"a": 5.764, "c": 6.602}, "sites": [["Fe", "3a", 0.4225, 0, "1/3"], ["Ac", "3b", 0.3477, 0, "5/6"], ["N", "6c", 0.1332, 0.699, 0.4602]], "relaxed_in": "r²SCAN", "starting_structure": "a calculated one from the Alexandria database"}, "values": {"filled_shells": {"Fe 3d": {"electrons_per_atom": 6.1, "centre_eV": -3.31, "lower_mark_eV": -5.0, "upper_mark_eV": -0.6}, "Ac 6d": {"electrons_per_atom": 1.4, "centre_eV": -2.77, "lower_mark_eV": -4.9, "upper_mark_eV": -0.8}, "Ac 5f": {"electrons_per_atom": 0.4, "centre_eV": -2.34, "lower_mark_eV": -4.9, "upper_mark_eV": -0.3}, "N 2p": {"electrons_per_atom": 4.1, "centre_eV": -2.9, "lower_mark_eV": -5.0, "upper_mark_eV": -0.7}}, "shares_within_0.3_eV_of_the_valence_band_top_percent": {"N 2p": 46, "Fe 3d": 36, "Ac 6d": 7, "Ac 5f": 5, "the rest": 7}, "shares_within_0.3_eV_of_the_conduction_band_bottom_percent": {"Fe 3d": 63, "Ac 6d": 14, "N 2p": 12, "Ac 5f": 4, "the rest": 7}, "shares_of_the_highest_filled_state_percent": {"N 2p": 45, "Fe 3d": 38, "Ac 6d": 6, "Ac 5f": 4, "the rest": 7}, "shares_of_the_lowest_empty_state_percent": {"Fe 3d": 49, "N 2p": 15, "Ac 6d": 14, "Ac 5f": 5, "the rest": 18}}, "ground_state": {"method": "r²SCAN", "program": "our DFT code", "energy_above_hull_meV_per_atom": 0, "magnetic_order": "antiferromagnetic"}, "notes_on_the_results": {"notes": ["The remaining notes are on the crystal's structure and ground state.", "Without a U, the gap in r²SCAN of a compound with moments on an open d shell can be several times too narrow."]}, "run_times": {"this_property": ["Our DFT code, r²SCAN single point with density of states (24 atoms, 75 k-points, 605-point k-mesh for the density of states, spin-polarised): 3.0 min on 16 vCPUs (Intel Xeon)."]}}